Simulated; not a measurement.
{"formula": "Fe2Ni9Au", "space_group": "P4/mmm", "property": "electric field gradients and quadrupole couplings", "method": {"name": "r²SCAN", "program": "dft", "known_error": "In our tests on 74 crystals, none a known magnet or with a U, 83 quadrupole couplings lay typically 10% from the measured ones, but small ones can be far off, and in four salts with nearly degenerate d orbitals Fe's Mössbauer splittings were mostly 1.6 to 3 times too large."}, "notes": ["Spin–orbit coupling is left out, which can move the gradients at and beside Au. In our tests it moved some heavy elements' by next to nothing, and Bi's in Bi₂Se₃ by over half.", "The gradients are those of the magnetic state, whose order, uneven filling of the orbitals or slight distortion can give a site a gradient or an asymmetry that the structure's symmetry forbids.", "The remaining notes are on the crystal's structure and ground state.", "r²SCAN puts the magnetic metals Cr, Fe and Co too low in energy beside many of their compounds, so one that has been made can seem unstable, most of all where that element is among its competing phases.", "r²SCAN can give a metal moments that are too large, or that the real one lacks, and can choose the wrong order."], "caution": "Some of these results are doubtful; see the notes after them.", "structure": {"cell": {"a": 3.57, "c": 10.664}, "sites": [["Fe", "2g", 0, 0, 0.3367], ["Ni", "1c", 0.5, 0.5, 0], ["Ni", "2e", 0, 0.5, 0.5], ["Ni", "2h", 0.5, 0.5, 0.339], ["Ni", "4i", 0, 0.5, 0.1797], ["Au", "1a", 0, 0, 0]], "relaxed_in": "r²SCAN", "starting_structure": "a guess, made by putting other elements into a known structure and scaling its cell"}, "values": {"sites": null}, "ground_state": {"method": "r²SCAN", "program": "dft", "energy_above_hull_meV_per_atom": 35, "magnetic_order": "ferromagnetic"}, "notes_on_the_results": {"notes": ["The gradients are for atoms at rest. Vzz is the tensor's principal value of largest size, in 10²¹ V/m², and η its asymmetry. C_Q is the size of eQVzz/h, for ¹⁹⁷Au, which has spin 3/2 and Q = +547 mb (Stone, IAEA, INDC(NDS)-0833, 2021). A site's number counts its element's sites in the structure's order. None is given as a value, since a gradient at Au didn't settle.", "The gradient at Au didn't settle, since its Vzz of about +0.25 changes by 0.13 on a coarser mesh of k-points.", "Vzz at other sites: Fe −0.45, Ni1 +1.06, Ni2 +1.60 (with η = 0.94, so of unsure sign), Ni3 +1.01, Ni4 +1.88.", "At another element's site that isn't called unsure, a coarser mesh of k-points may change the gradient by up to a quarter, or by 0.04 × 10²¹ V/m² where it is small."]}, "run_times": {"this_property": ["r²SCAN single point with electric field gradients, 2 runs (12 atoms, spin-polarised, 800 eV cutoff): 87 s (1,296 k-points) and 2.0 min (726 k-points) on 16 vCPUs (Intel Xeon)."]}}